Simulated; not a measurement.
{"formula": "Ga4NbO8", "space_group": "C2/m", "property": "altermagnetism and spin splitting", "method": {"name": "r²SCAN", "program": "dft", "known_error": "Its classing of a given order agreed with a second analysis for all 137 antiferromagnets in our tests, so it is as sure as the calculated order and structure."}, "notes": ["The remaining notes are on the crystal's structure and ground state.", "r²SCAN can choose the wrong magnetic order, or give one to a crystal that really has none."], "caution": "The crystal's structure or ground state is in some doubt; see the notes after the results.", "structure": {"cell": {"a": 12.414, "b": 3.01, "c": 9.788, "beta": 125.25}, "sites": [["Ga", "4i", 0.2363, 0, 0.6282], ["Ga", "4i", 0.4603, 0, 0.2903], ["Nb", "2a", 0, 0, 0], ["O", "4i", 0.1057, 0, 0.6777], ["O", "4i", 0.1705, 0, 0.2242], ["O", "4i", 0.3551, 0, 0.5445], ["O", "4i", 0.4372, 0, 0.089]], "relaxed_in": "r²SCAN", "starting_structure": "a calculated one, made by putting other elements into a structure from the Materials Project or the Crystallography Open Database and relaxing it with the learned potential PET-OMat"}, "values": {"is_altermagnet": false, "largest_spin_moment_within_a_sphere_μB": 0.26}, "ground_state": {"method": "r²SCAN", "program": "dft", "energy_above_hull_meV_per_atom": 32, "magnetic_order": "antiferromagnetic"}, "notes_on_the_results": {"notes": ["In the calculated order, spins are opposed in all of the Nb–Nb pairs at 3.01 Å. The real crystal's pattern can be another.", "It isn't an altermagnet, since a translation takes one spin's atoms to the other's, which makes the two spins' bands the same at every k-point. None of the orders that were searched is one.", "The remaining notes are on the crystal's structure and ground state.", "In r²SCAN, a gap as narrow as this crystal's is often half the real one, or less."]}}